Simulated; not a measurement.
{"formula": "Na3LiSn2O6", "space_group": "C2/m", "property": "effective masses", "method": {"name": "r²SCAN without spin–orbit coupling or phonons, as the bare bands' conductivity masses, averaged over each edge's carriers at 300 K", "program": "The DFT code and BoltzTraP2 26.3.1", "known_error": "We have no test on bands as narrow as its holes', whose masses depend strongly on the functional, and whose real carriers often hop as small polarons, while in our tests the electrons' masses of 12 semiconductors were 8% off HSE06's."}, "notes": ["A carrier's mass is the harmonic mean over directions.", "The distance to the next band is the least at one k-point, among the states within 0.1 eV of the edge.", "Coordinates of k are in the reciprocal axes of the conventional cell.", "The remaining notes are on the crystal's structure and ground state.", "The gap in r²SCAN is typically 20 to 30% too narrow, by our tests."], "caution": "Some of these results are doubtful; see the notes after them.", "structure": {"cell": {"a": 5.428, "b": 9.397, "c": 5.691, "beta": 108.52}, "sites": [["Na", "2a", 0, 0, 0], ["Na", "4g", 0, 0.3427, 0], ["Li", "2d", 0, 0.5, 0.5], ["Sn", "4h", 0, 0.1673, 0.5], ["O", "4i", 0.2165, 0, 0.7092], ["O", "8j", 0.2477, 0.323, 0.7105]], "relaxed_in": "r²SCAN", "starting_structure": "a calculated one, made by putting other elements into a structure from the Materials Project or the Crystallography Open Database and relaxing it with the learned potential PET-OMat"}, "values": {"electron_mass_mₑ": 0.38, "electron_masses_by_direction_mₑ": {"along a": 0.35, "along b": 0.36, "normal to the ab plane": 0.42}, "electron_density_of_states_mass_mₑ": 0.37, "effective_density_of_conduction_states_at_300_K_per_cm3": 5.7e+18, "conduction_bottom_at": "Γ", "distance_to_the_next_conduction_band_eV": 3.68, "hole_mass_mₑ": 5.0, "hole_masses_by_direction_mₑ": {"along a": 3.4, "along b": 3.8, "normal to the ab plane": 22}, "hole_density_of_states_mass_mₑ": 20, "effective_density_of_valence_states_at_300_K_per_cm3": 2.2e+21, "valence_top_at": "near k = (0.25, 1, −0.2)", "distance_to_the_next_valence_band_eV": 0.0}, "ground_state": {"method": "r²SCAN", "program": "dft", "energy_above_hull_meV_per_atom": 0, "magnetic_order": "none"}, "notes_on_the_results": {"notes": ["HSE06 puts the valence top near k = (0.14, 0.36, −0.37), so the holes' masses may differ from these.", "A check of the slopes at some points suggests that the interpolation makes the holes about 12% too heavy."]}, "run_times": {"this_property": ["r²SCAN single point with band energies, 5 runs (12 atoms, 84 k-points): from 4 s to 14 s (both of those: bands at 320 k-points) on 16 vCPUs, summing to 43 s.", "r²SCAN single point with band energies (12 atoms, 84 k-points, bands at 1 k-point): 8 s on 4 vCPUs (Intel Xeon).", "BoltzTraP2, band interpolation and Boltzmann transport (12 atoms, 9 bands, 645 irreducible k-points): 19 s on 4 vCPUs (AMD EPYC).", "Together these used 13 vCPU-minutes."]}}